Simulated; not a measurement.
{"material": "amorphous SiO₂/largely crystalline HfO₂ with an oxide layer of 50% Po and 50% Zr", "family": "dipole layers between amorphous silica and largely crystalline hafnia", "design": {"dopant": "Zr", "codopant": "Po", "share": 50}, "added_cations_1e14_per_cm2": {"Po": 3.63, "Zr": 3.63}, "method": "Learned potentials made this structure. NEP89 quenched the two films, and PET-MAD relaxed them, and then, with every mass set to 25 u, melted the middle of the stack at 5000 K, held it at 3200 K for 4.5 ps, cooled it to 1400 K in 9 ps and then to 100 K, and relaxed it. r²SCAN at 500 eV (PAW, Γ point, dipole correction) then relaxed it for up to 12 steps, towards 0.12 eV/Å. Atoms tagged 0 stayed where the potentials put them, and those tagged 2 moved as one body. The undoped stacks' and crystalline oxides' values were calculated beforehand in the DFT code, with the same PAW files. A threshold shift is the vacuum step of a blank, which is the same stack with a layer of HfO₂, less this stack's.", "check_against_measurements": "This method missed its check: for six elements, differences between mean shifts were 0.32 V off, where 0.25 was allowed and predicting no change gives 0.44. That supports a large change's direction, and not its size. The other quantities are unchecked. No measured shift was compared for Po. No measured shift was compared for Zr.", "limits": "There is no silicon channel, gate metal or fixed charge, and the layer was put at the interface by hand. The potentials have no explicit long-range electrostatics. PET-MAD's energies favour large dipoles more than r²SCAN's do, so it probably exaggerates differences between layers. The slab's free faces can set its gap. The melt's height is fixed by an assumed volume for each oxide, which the added thickness mostly repeats.", "note": "This is one small glass. Its step scatters from glass to glass by 0.6 to 1.2 V, depending on the layer, so only the mean of many is a prediction. A state's shares are as the DFT code divides it among the atoms, and another division would give other shares.", "zero_of_the_shifts": "The blank only adds HfO₂ to HfO₂, which should shift nothing, yet its vacuum step lies 0.26 ± 0.05 V from that of the stack with no layer, for an unknown cause. So the zero of these shifts is unsure by about that much, and those from the blank were mostly more negative than the measured ones.", "threshold_shift_of_all_cells_V": {"mean": -0.656, "standard_error": 0.065, "cells": 125, "mean_from_the_stack_with_no_layer": -0.385}, "r2SCAN": {"vacuum_step_hafnia_less_silica_eV": -0.366, "slab_gap_eV": 3.206, "highest_filled_state_shares": {"O": 0.94, "Si": 0.01, "Hf": 0.03, "Po": 0.0, "Zr": 0.02}, "lowest_empty_state_shares": {"O": 0.44, "Si": 0.02, "Hf": 0.02, "Po": 0.48, "Zr": 0.03}, "threshold_shift_V": -1.051, "largest_force_left_eV_per_angstrom": 0.094, "dopants": {"Po": {"effective_coordination_number": 3.78, "oxygen_bond_angstrom": 2.079, "share_of_its_oxygens_on_Si": 0.64, "share_of_its_oxygens_on_Hf": 0.21}, "Zr": {"effective_coordination_number": 4.82, "oxygen_bond_angstrom": 2.061, "share_of_its_oxygens_on_Si": 0.56, "share_of_its_oxygens_on_Hf": 0.39}}, "Si_O_Si_bridges": 38, "oxygens_on_one_Si": 20, "O_O_bonds": 0}, "structure_from_the_learned_potentials": {"cell_angstrom": [10.5, 10.5, 30.0], "elements": "O O O O O O Si O O O O O Si Si O O Si O O Si O O Si Si O O O Si O Si Si O O O O O Si O O O Si O O Si Si Si O Si Si Si Si Si O O Si Si O O O O O Si O O Si O O O O O O O Hf O Hf Hf O Hf Hf Hf O Hf O O O O O O O Hf Hf O Hf Hf O O O O Hf O O O Hf O O O O Hf O O O O O Hf O O O Hf Hf Hf O Hf O O O Hf Hf O O O O O O O O O O Hf Hf O O O Hf O O Po Po O O O Zr O Zr O O Po Po Zr O O O Zr O O O O O O", "tags": "110111010000111101000011111101010110011010100010111110011111100110000001211121212222122121212111212211212112111221112111122221221122122221211122111111111111111111111111", "positions_angstrom": [[6.702, 4.027, 11.416], [2.854, 8.008, 11.71], [5.738, 10.232, 6.533], [4.291, 7.266, 13.84], [9.277, 5.36, 12.181], [4.177, 0.886, 11.052], [6.43, 6.566, 7.762], [3.781, 9.6, 15.395], [1.25, 0.537, 7.646], [0.655, 1.933, 5.526], [3.642, 8.702, 6.972], [6.142, 5.999, 9.283], [4.407, 2.219, 14.43], [4.678, 6.08, 9.978], [10.059, 1.324, 9.32], [5.595, 9.465, 12.27], [0.728, 7.141, 8.162], [2.246, 1.845, 9.699], [9.621, 7.134, 5.616], [8.644, 1.46, 8.501], [10.139, 5.967, 7.92], [3.02, 0.403, 5.853], [3.61, 6.83, 12.481], [9.427, 2.538, 15.115], [8.826, 8.174, 16.007], [8.949, 2.738, 11.788], [7.199, 7.687, 13.92], [9.88, 3.858, 12.489], [0.461, 9.756, 5.421], [3.799, 8.748, 16.77], [0.999, 1.764, 8.683], [3.791, 4.739, 9.902], [2.16, 6.698, 7.51], [0.987, 7.491, 9.753], [6.69, 1.373, 11.575], [4.944, 6.432, 7.047], [1.363, 0.512, 6.03], [7.737, 2.444, 9.443], [7.047, 9.769, 15.105], [7.773, 0.113, 8.275], [3.25, 0.526, 9.783], [8.379, 9.39, 6.104], [5.011, 0.917, 13.63], [7.14, 9.61, 7.161], [4.124, 10.233, 6.911], [3.674, 7.267, 7.682], [2.598, 5.564, 12.391], [10.28, 2.947, 6.511], [0.522, 9.265, 13.46], [8.25, 8.732, 14.609], [1.66, 8.561, 10.786], [7.518, 2.669, 11.046], [8.466, 1.423, 14.507], [0.056, 8.493, 7.567], [9.87, 8.713, 6.114], [5.424, 0.533, 12.058], [9.804, 3.759, 14.104], [0.648, 9.259, 11.838], [4.123, 3.43, 13.383], [0.856, 3.594, 11.906], [9.413, 9.25, 13.659], [9.252, 5.818, 6.564], [8.962, 2.128, 7.049], [4.922, 6.436, 11.542], [1.58, 0.976, 15.49], [9.746, 4.379, 5.92], [3.961, 7.389, 9.277], [6.796, 8.162, 7.825], [7.65, 5.815, 6.969], [4.055, 0.388, 8.404], [0.745, 3.134, 7.826], [2.314, 9.748, 9.912], [5.163, 6.539, 23.049], [1.841, 9.312, 20.341], [5.191, 0.323, 18.978], [8.655, 5.467, 19.201], [5.162, 2.655, 24.522], [6.933, 8.208, 20.5], [3.413, 3.951, 24.152], [1.54, 0.319, 18.927], [1.663, 2.656, 24.525], [6.914, 9.202, 24.15], [10.413, 0.173, 22.764], [6.913, 2.702, 22.568], [0.39, 2.09, 15.667], [5.165, 7.908, 24.52], [5.163, 10.348, 24.574], [3.387, 4.122, 18.799], [3.411, 2.701, 22.568], [1.561, 5.507, 19.354], [3.413, 9.202, 24.15], [1.234, 7.913, 14.012], [6.911, 3.952, 24.152], [10.384, 2.92, 20.472], [7.121, 9.324, 18.692], [1.685, 4.042, 20.721], [3.413, 0.174, 22.76], [5.535, 0.413, 17.046], [8.661, 6.538, 23.05], [10.416, 7.952, 22.564], [10.381, 6.8, 18.967], [8.682, 1.559, 20.899], [10.413, 9.199, 24.151], [1.653, 1.524, 20.876], [3.414, 5.424, 22.763], [1.181, 0.05, 14.201], [5.157, 1.542, 20.883], [1.662, 6.538, 23.048], [5.179, 9.326, 20.478], [6.997, 4.947, 14.266], [8.616, 0.405, 17.172], [8.663, 7.907, 24.521], [8.662, 10.348, 24.579], [6.891, 2.899, 20.438], [5.118, 4.042, 20.663], [10.382, 9.548, 18.859], [10.414, 2.699, 22.57], [8.751, 0.29, 19.156], [10.438, 8.221, 20.398], [3.385, 2.772, 20.454], [8.66, 9.318, 20.698], [5.164, 1.288, 23.05], [3.414, 7.951, 22.566], [1.663, 5.097, 24.575], [5.162, 5.098, 24.577], [5.12, 5.448, 19.254], [1.663, 1.288, 23.052], [8.664, 2.657, 24.525], [8.574, 4.069, 20.702], [6.884, 4.269, 18.778], [8.659, 5.098, 24.578], [6.912, 5.424, 22.762], [1.622, 6.852, 20.941], [6.916, 7.952, 22.565], [1.662, 7.906, 24.519], [6.915, 0.176, 22.762], [1.664, 10.347, 24.578], [3.481, 8.143, 20.399], [10.412, 3.952, 24.154], [3.766, 9.276, 18.329], [5.204, 6.779, 20.932], [8.611, 6.767, 20.851], [8.665, 1.289, 23.053], [10.411, 5.424, 22.764], [2.547, 5.488, 15.016], [7.271, 5.79, 12.472], [1.113, 6.746, 15.734], [6.775, 6.855, 18.962], [3.415, 1.364, 18.968], [3.399, 6.624, 19.103], [7.186, 1.125, 16.166], [2.475, 7.784, 16.767], [5.278, 8.951, 14.222], [1.617, 5.231, 17.308], [7.98, 5.949, 17.047], [2.918, 3.732, 11.64], [3.226, 4.209, 16.58], [6.882, 4.523, 16.195], [2.956, 1.831, 15.094], [5.515, 2.76, 15.518], [8.361, 3.124, 16.294], [7.186, 7.939, 17.191], [6.938, 1.501, 18.984], [5.025, 5.191, 17.024], [5.291, 7.988, 16.508], [1.736, 0.28, 16.921], [10.325, 4.328, 18.987], [10.44, 1.584, 18.959]]}, "structure_after_r2SCAN": {"cell_angstrom": [10.5, 10.5, 30.0], "elements": "O O O O O O Si O O O O O Si Si O O Si O O Si O O Si Si O O O Si O Si Si O O O O O Si O O O Si O O Si Si Si O Si Si Si Si Si O O Si Si O O O O O Si O O Si O O O O O O O Hf O Hf Hf O Hf Hf Hf O Hf O O O O O O O Hf Hf O Hf Hf O O O O Hf O O O Hf O O O O Hf O O O O O Hf O O O Hf Hf Hf O Hf O O O Hf Hf O O O O O O O O O O Hf Hf O O O Hf O O Po Po O O O Zr O Zr O O Po Po Zr O O O Zr O O O O O O", "tags": "110111010000111101000011111101010110011010100010111110011111100110000001211121212222122121212111212211212112111221112111122221221122122221211122111111111111111111111111", "positions_angstrom": [[6.607, 3.853, 11.48], [2.846, 7.957, 11.702], [5.738, 10.232, 6.533], [4.269, 7.134, 13.836], [9.194, 5.233, 12.285], [4.16, 0.841, 11.058], [6.43, 6.566, 7.762], [3.733, 9.417, 15.381], [1.25, 0.537, 7.646], [0.655, 1.933, 5.526], [3.642, 8.702, 6.972], [6.142, 5.999, 9.283], [4.341, 2.043, 14.449], [4.658, 6.041, 9.956], [10.061, 1.325, 9.314], [5.518, 9.329, 12.24], [0.728, 7.141, 8.162], [2.244, 1.825, 9.702], [9.621, 7.134, 5.616], [8.644, 1.46, 8.501], [10.139, 5.967, 7.92], [3.02, 0.403, 5.853], [3.594, 6.762, 12.46], [9.403, 2.359, 15.152], [8.732, 7.935, 15.968], [8.908, 2.633, 11.814], [7.145, 7.533, 13.845], [9.848, 3.742, 12.526], [0.461, 9.756, 5.421], [3.76, 8.529, 16.74], [0.999, 1.764, 8.683], [3.752, 4.72, 9.888], [2.16, 6.698, 7.51], [0.978, 7.467, 9.751], [6.696, 1.197, 11.557], [4.944, 6.432, 7.047], [1.363, 0.512, 6.03], [7.724, 2.41, 9.46], [7.01, 9.613, 15.049], [7.773, 0.113, 8.275], [3.238, 0.499, 9.782], [8.379, 9.39, 6.104], [4.979, 0.777, 13.617], [7.14, 9.61, 7.161], [4.124, 10.233, 6.911], [3.674, 7.267, 7.682], [2.581, 5.505, 12.39], [10.28, 2.947, 6.511], [0.47, 9.103, 13.468], [8.19, 8.55, 14.584], [1.651, 8.526, 10.792], [7.475, 2.544, 11.073], [8.45, 1.244, 14.538], [0.056, 8.493, 7.567], [9.87, 8.713, 6.114], [5.398, 0.405, 12.047], [9.802, 3.578, 14.14], [0.62, 9.175, 11.848], [3.979, 3.23, 13.404], [0.825, 3.546, 11.905], [9.364, 9.075, 13.654], [9.252, 5.818, 6.564], [8.962, 2.128, 7.049], [4.908, 6.366, 11.529], [1.526, 0.773, 15.527], [9.746, 4.379, 5.92], [3.961, 7.389, 9.277], [6.796, 8.162, 7.825], [7.65, 5.815, 6.969], [4.055, 0.388, 8.404], [0.745, 3.134, 7.826], [2.296, 9.726, 9.925], [5.074, 6.231, 23.046], [1.779, 9.015, 20.327], [5.121, 0.043, 18.973], [8.583, 5.19, 19.197], [5.073, 2.347, 24.52], [6.848, 7.915, 20.512], [3.323, 3.643, 24.15], [1.459, 0.046, 18.952], [1.574, 2.348, 24.522], [6.825, 8.894, 24.147], [10.324, -0.136, 22.761], [6.824, 2.393, 22.565], [0.37, 1.922, 15.716], [5.076, 7.599, 24.517], [5.073, 10.039, 24.572], [3.282, 3.851, 18.781], [3.322, 2.392, 22.565], [1.478, 5.217, 19.36], [3.324, 8.894, 24.147], [1.162, 7.737, 14.002], [6.821, 3.643, 24.149], [10.297, 2.631, 20.474], [7.037, 9.054, 18.706], [1.606, 3.746, 20.722], [3.324, -0.135, 22.758], [5.492, 0.17, 17.028], [8.572, 6.229, 23.047], [10.327, 7.644, 22.561], [10.29, 6.527, 18.956], [8.594, 1.271, 20.896], [10.324, 8.891, 24.148], [1.568, 1.224, 20.857], [3.325, 5.116, 22.76], [1.122, -0.118, 14.22], [5.084, 1.248, 20.859], [1.573, 6.229, 23.045], [5.098, 9.039, 20.48], [6.931, 4.758, 14.351], [8.558, 0.096, 17.174], [8.574, 7.598, 24.518], [8.573, 10.04, 24.576], [6.802, 2.609, 20.43], [5.035, 3.755, 20.64], [10.309, 9.27, 18.878], [10.325, 2.391, 22.567], [8.678, -0.002, 19.181], [10.363, 7.928, 20.404], [3.302, 2.486, 20.45], [8.578, 9.026, 20.705], [5.075, 0.98, 23.047], [3.325, 7.642, 22.563], [1.573, 4.789, 24.572], [5.073, 4.789, 24.574], [5.03, 5.18, 19.252], [1.574, 0.979, 23.049], [8.575, 2.349, 24.522], [8.472, 3.782, 20.672], [6.784, 3.988, 18.717], [8.57, 4.789, 24.576], [6.822, 5.115, 22.76], [1.529, 6.556, 20.933], [6.827, 7.644, 22.562], [1.573, 7.598, 24.516], [6.826, -0.133, 22.759], [1.575, 10.039, 24.575], [3.41, 7.852, 20.423], [10.323, 3.643, 24.151], [3.739, 9.015, 18.302], [5.124, 6.481, 20.925], [8.516, 6.472, 20.836], [8.576, 0.981, 23.05], [10.321, 5.116, 22.762], [2.475, 5.282, 15.0], [7.187, 5.596, 12.569], [1.074, 6.549, 15.704], [6.666, 6.587, 18.944], [3.341, 1.087, 18.959], [3.318, 6.357, 19.1], [7.162, 0.909, 16.215], [2.436, 7.568, 16.717], [5.24, 8.831, 14.211], [1.537, 5.039, 17.301], [7.923, 5.721, 17.05], [2.874, 3.688, 11.65], [3.13, 4.017, 16.579], [6.806, 4.279, 16.286], [2.921, 1.604, 15.146], [5.437, 2.572, 15.544], [8.328, 2.912, 16.34], [7.12, 7.7, 17.2], [6.879, 1.23, 18.96], [4.913, 4.985, 17.012], [5.256, 7.783, 16.453], [1.654, 0.026, 16.931], [10.253, 4.047, 18.991], [10.353, 1.303, 18.961]]}, "run_times": ["melt and quench of 2 cells with the learned potential PET-MAD, 64 runs (168 atoms): 2,238 to 5,325 s each on 4 vCPUs (AMD EPYC, Intel Xeon).", "r²SCAN relaxation, 127 runs (168 atoms): 553 to 5,381 s each on 16 vCPUs (AMD EPYC, Intel Xeon).", "HSE06 single point, 4 runs (168 atoms): 785 to 1,457 s each on 16 vCPUs (AMD EPYC, Intel Xeon)."]}